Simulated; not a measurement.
{"formula": "MgAgGa", "space_group": "P-62m", "property": "electric field gradients and quadrupole couplings", "method": {"name": "r²SCAN", "program": "dft", "known_error": "In our tests on 74 crystals, 83 quadrupole couplings of various elements lay typically 10% from the measured ones, and within 25% four times in five, though small ones can be far off."}, "notes": ["The gradients are for atoms at rest. Vzz is the tensor's principal value of largest size. A coupling is the size of eQVzz/h, for the isotope's tabulated quadrupole moment Q (Stone, IAEA, INDC(NDS)-0833, 2021). A site's number counts its element's sites in the structure's order."], "caution": "Some of these results are doubtful; see the notes after them.", "values": {"sites": {"Mg": {"Vzz_1e21_V_per_m2": -0.18, "asymmetry": 0.99, "isotope": "25Mg", "quadrupole_coupling_size_MHz": 0.869, "highest_NQR_line_MHz": 0.23}, "Ag1": {"Vzz_1e21_V_per_m2": 2.5, "asymmetry": 0.0}, "Ag2": {"Vzz_1e21_V_per_m2": 7.45, "asymmetry": 0.0}, "Ga": {"Vzz_1e21_V_per_m2": 5.19, "asymmetry": 0.36, "Vzz_axis": "along c", "isotope": "69Ga", "quadrupole_coupling_size_MHz": 21.5, "highest_NQR_line_MHz": 11.0}}}, "structure": {"cell": {"a": 7.673, "c": 3.121}, "sites": [["Mg", "3f", 0.3689, 0, 0], ["Ag", "1a", 0, 0, 0], ["Ag", "2d", "1/3", "2/3", 0.5], ["Ga", "3g", 0.7033, 0, 0.5]], "relaxed_in": "r²SCAN", "starting_structure": "a calculated one from the Open Quantum Materials Database"}, "ground_state": {"method": "r²SCAN", "program": "dft", "energy_above_hull_meV_per_atom": 0, "magnetic_order": "none"}, "notes_on_the_results": {"notes": ["By Löwdin's projections, Ga's p orbital along the axis of Vzz holds 0.80 electrons, and the two across it 1.09 each on average. These counts move charge from anions to cations, so they compare only between sites with like neighbours, and to about 0.03 electron. In our tests such counts followed large changes of a gradient, but not always those of about 10%.", "At Mg, Ag1 and Ag2, a coarser mesh of k-points may change the gradient by up to a quarter, or by 0.04 × 10²¹ V/m² where it is small.", "Where the asymmetry is near 1, Vzz's sign and axis say little.", "The remaining notes are on the crystal's structure and ground state.", "Learned potentials relaxed some other structures of this formula and put them higher, and DFT didn't calculate them, so one may still be lower."]}, "run_times": {"this_property": ["r²SCAN single point with electric field gradients (9 atoms, 3,146 k-points): 22 s on 16 vCPUs (AMD EPYC).", "r²SCAN single point with electric field gradients (9 atoms, 1,620 k-points): 42 s on 4 vCPUs (AMD EPYC).", "r²SCAN single point (9 atoms, 784 k-points): 33 s on 4 vCPUs (AMD EPYC).", "Together these used 11 vCPU-minutes."]}}